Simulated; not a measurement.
{"formula": "Cu5Si", "space_group": "P-62m", "property": "optical response and colour of a metal", "method": {"name": "r²SCAN", "program": "dft", "known_error": "In our tests on 21 metals, its reflectance near 633 nm missed the measured one by 4 percentage points in the median, but by 19 to 28 in copper, TiN and AuAl₂, and in an earlier test by 38 in VN."}, "notes": ["The spectrum is that of independent particles, without local fields or spin–orbit coupling. The free electrons' damping isn't calculated, but taken as 0.1 eV. The transitions between bands are smeared by 0.1 eV, and their lifetimes, which would smooth peaks and dips, are left out.", "A reflectance is a flat surface's at normal incidence, and the colour is that of its mirror reflection in daylight. They and ε are means over polarisations. The film is free-standing and has that mean ε, and the sunlight is AM1.5G. The sphere is far smaller than the wavelength, and a value for a range is a mean over photon energy. The dip is the lowest clear local minimum from 390 to 750 nm, and its place is only rough.", "r²SCAN puts the filled d bands of Cu too high, so any transitions from them begin too low, in a true metal by some tenths of an eV.", "The lowest plasmon is taken as the first energy at which ε₁ rises through zero with an ε₂ under 2, or under 5 if that zero is sharp. The strongest peak of energy loss can lie far higher. Over 8 eV ε₁ often grazes zero, so the plasmon can be many eV wide, and another zero could have counted. Its energy hasn't been tested against measurement."], "structure": {"cell": {"a": 4.401, "c": 4.119}, "sites": [["Cu", "2c", "1/3", "2/3", 0], ["Cu", "3g", 0.3264, 0, 0.5], ["Si", "1a", 0, 0, 0]], "relaxed_in": "r²SCAN", "starting_structure": "a calculated one from the Alexandria database"}, "values": {"unscreened_plasma_energy_of_free_electrons_eV": 7.24, "least_unscreened_plasma_energy_over_polarisations_eV": 6.76, "polarisation_of_plasmon_and_onset": "along c", "lowest_plasmon_eV": 15.98, "interband_onset_eV": null, "reflectance_percent": {"450 nm": 47, "550 nm": 65, "633 nm": 70, "650 nm": 71}, "permittivity_at_633_nm": {"ε1": -13, "ε2": 12}, "dip_in_reflectance": {"wavelength_nm": 420, "reflectance_percent": 45}, "interband_ε2": {"0.5 eV": 37, "0.75 eV": 46, "1 eV": 45, "1.25 eV": 24, "1.5 eV": 12, "2 eV": 11, "3 eV": 10, "5 eV": 6.8}, "plasmonic_quality_−ε1/ε2_at_633_nm": 1.0, "colour_CIELAB": {"L*": 84, "a*": -1, "b*": 16, "C*": 16}, "sunlight_absorbed_by_an_opaque_piece_percent": 28, "daylight_through_a_10_nm_film_percent": 34, "width_of_hyperbolic_range_eV": 0.0, "absorption_of_a_small_sphere_in_water_um2_per_um3": {"400 to 700 nm": 23, "700 to 1350 nm": 3.3}, "mean_interband_ε2_from_800_to_2500_nm": 34}, "ground_state": {"method": "r²SCAN", "program": "dft", "energy_above_hull_meV_per_atom": 15, "magnetic_order": "none"}, "notes_on_the_results": {"notes": ["The DFT code found the electrons' ground state again for the spectrum, with its own PAW datasets, at the structure that an earlier build had relaxed. The spectrum's ε₁ includes, at each photon energy, the part from the empty bands above those that are summed, and from the atoms' cores where their datasets allow that.", "The free electrons' plasma energy is 7.24 eV (6.8 across c and 8.1 along c). The plasmon is given for light polarised along c, where the crystal conducts best. That polarisation's ε₁ first rises through zero at 4.82 eV, but with an ε₂ of 5.7 that is too damped to count as a plasmon. The lowest zero that is sharp, or has little loss, is the plasmon at 15.98 eV.", "Up to 8 eV, the mean ε₂ of the transitions between bands has local peaks of 46 at 0.8 eV and 12 at 3.2 eV. For light polarised along c, the ε₂ of the transitions between bands is already over 1 at 0.3 eV, the lowest energy that is looked at, so no onset is given. A clear window, in which it stays under 1 just above the plasmon, is looked for only where the plasmon lies under 5 eV.", "At 633 nm, by axis, ε is −15 + 12i across c and −6.7 + 14i along c. Depending on the polarisation, it reflects 76% across c and 60% along c, a contrast of 16 points.", "Between 0.5 and 5 eV, a small sphere of it in water absorbs with its most prominent peak at 2.64 eV, where its cross-section for each volume is 35 μm² per μm³ and ε is −3.1 + 6.8i for the polarisation that absorbs most. By 5 eV that cross-section has risen further, to 66. The sphere's plasmon needs ε₁ near −3.5 and a small ε₂.", "From 4.83 eV to 5.26 eV, ε₁ is negative for one polarisation and positive for another, and that is the widest of several such stretches. But to count as hyperbolic it has to be larger in size than ε₂ in both, and no such range is 0.05 eV wide. Within that stretch it comes nearest at 5.04 eV, where ε is −1.4 + 7.1i across c and 0.66 + 6.4i along c."]}, "run_times": {"this_property": ["r²SCAN single point with independent-particle optics (6 atoms, 1,100 k-points, 25 empty bands, k·p interpolation between the k-points): 19 s on 16 vCPUs (Intel Xeon)."]}}